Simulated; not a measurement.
{"formula": "AgGe2As3", "space_group": "Cc", "property": "surface energy and work function", "of": {"face": "(1 1 0)", "terminations": ["As, with Ag at 0.31 Å and As at 1.09 Å beneath it as cut", "Ag, with As at 0.27 Å and Ge at 0.99 Å beneath it as cut"]}, "method": {"name": "r²SCAN on a slab", "program": "dft", "known_error": "In our r²SCAN tests, work functions were 0.2 eV too low on average and up to 0.7 (37 faces of 16 crystals), and five elements' mean surface energies within 21% of measurement; compounds' are untested."}, "notes": ["The surface stress is rough: in our test on one face of a metal, it went from 0.8 to 1.9 N/m with the mesh and the thickness.", "The cut breaks 6.1 Ag–As (2.53 to 2.55 Å) and 4.1 Ge–As (2.41 to 2.52 Å) bonds per nm², for the two new faces together.", "The slab's two sides differ, so its energy and stress are their means, and any pair of numbers is in the order of the terminations.", "The slab is bare and stoichiometric. A learned potential (PET-OMat) chose its cut and starting positions, from which r²SCAN relaxed it, with its middle held. A reconstruction may have been missed, and no other thickness was tried."], "caution": "Some of these results are doubtful; see the notes after them.", "values": {"mean_surface_energy_J_per_m2": 0.6, "work_function_eV": [4.83, 4.86], "mean_tensile_surface_stress_averaged_over_directions_N_per_m": 1.7, "outer_atoms_move_out_from_slab_middle_A": [{"As": -0.15}, {"Ag": -0.58}]}, "structure": {"cell": {"a": 7.02, "b": 12.305, "c": 6.979, "beta": 107.91}, "sites": [["Ag", "4a", 0, 0.0816, 0], ["Ge", "4a", 0.0047, 0.2552, 0.5014], ["Ge", "4a", 0.4807, 0.0839, 0.4984], ["As", "4a", 0.1179, 0.422, 0.3728], ["As", "4a", 0.1223, 0.0931, 0.3806], ["As", "4a", 0.1274, 0.2554, 0.8802]], "relaxed_in": "r²SCAN", "starting_structure": "a calculated one from the Alexandria database", "slab": {"atoms": 24, "thickness_A": 11.7, "surface_cell": {"a": 6.98, "b": 7.08, "gamma": 98.8}}}, "ground_state": {"method": "r²SCAN", "program": "dft", "energy_above_hull_meV_per_atom": 73, "magnetic_order": "none"}, "notes_on_the_results": {"notes": ["Relaxing forms new As–As bonds of 2.58 Å.", "It moves As atoms by up to 1.2 Å, so the values are of a face that has rearranged, and may no longer end as it was cut.", "Another cut of this face gives 0.64 J/m², as the mean of its two sides."]}, "run_times": {"this_property": ["The learned potential PET-OMat, first guess at the structure, which DFT may not use (12 atoms): 12 s on 4 vCPUs (AMD EPYC).", "The learned potential PET-OMat, screening and relaxations of candidate slabs, 4 runs (at most 112 atoms): from 63 s (1 face) to 4.2 min (15 faces) on 16 vCPUs, summing to 8.1 min.", "r²SCAN relaxation in a fixed cell, 4 runs (24 atoms, 36 k-points, cell with vacuum): from 65 s (7 steps) to 1.8 min (9 steps) on 16 vCPUs (AMD EPYC), summing to 5.6 min.", "r²SCAN single point, 5 runs: from 49 s to 91 s (both of those: 24 atoms, 64 k-points, cell with vacuum) on 16 vCPUs (AMD EPYC), summing to 5.5 min.", "r²SCAN single point, 2 runs (12 atoms): 87 s (640 k-points) and 5.3 min (704 k-points) on 4 vCPUs (Intel Xeon).", "r²SCAN single point with band energies, 2 runs (24 atoms, 64 k-points, bands at 20 k-points, cell with vacuum): 54 to 82 s each on 16 vCPUs (AMD EPYC).", "Together these used 6.2 vCPU-hours.", "These runs were for 4 cuts of its faces together."]}}